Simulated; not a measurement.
{"pair": "Cr–Rb", "atomic_numbers": [24, 37], "series": ["Short-range repulsion between Cr and another atom", "Short-range repulsion between Rb and another atom"], "about": "The energy of two neutral atoms as they're pushed together, over that of the separate atoms in the same method. It sets how an ion scatters and slows in plasma etching, sputtering and implantation. Each value is that of the lowest electronic state found with the nuclei at rest. A real collision can be too fast to stay in that state, and can eject electrons, and in a solid the neighbours change the last few eV.", "method": "All-electron calculations in PySCF, spin-unrestricted, with scalar relativity (spin-free X2C), Gaussian nuclei, density fitting and no spin–orbit coupling. The basis is Dyall's uncontracted all-electron triple-zeta one, to which we added even-tempered diffuse functions, and d and f functions in its gaps. It has no counterpoise correction. Of the functionals, r²SCAN is the main one, and only ωB97M-V has a term for dispersion.", "search": "At each distance r²SCAN searched the spins and the numbers of filled σ, π, δ and φ orbitals, in the like double-zeta basis, with real orbitals and the symmetry C2v. It moved one electron at a time, tried the neighbouring distances' configurations and orbitals, and tried opposite spins on the two atoms. The other methods ranked up to twelve of its configurations within 2 eV of its lowest, in that basis. Its own lowest few and each of theirs were then run in the triple-zeta basis, where each method gives its lowest. They all start from r²SCAN's orbitals, so they can miss a state that it puts higher or lacks, as where Hartree–Fock would part the two spins further, or slide into another of the same symmetry. No solution's stability was tested, so one may be a saddle point, and too high. For each free atom, up to eight within 2 eV were run in every method. A d-block atom was also run from every high-spin filling of its s and d orbitals, and of their hybrids. Under about 100 eV, Hartree–Fock then made a like search of its own for the pair, and gives the lower of its two results. MP2 and CCSD(T) weren't run on that search's states.", "correlated_methods": "CCSD(T) is unrestricted MP2 in the triple-zeta basis, plus the difference between CCSD(T) and MP2 in the double-zeta one, without its highest empty orbitals. For the pair it's the lowest over the configurations that are lowest in r²SCAN, ωB97M-V or MP2. A run with an amplitude over 0.6 has broken down, and isn't counted, for the pair or for an atom. CCSD(T) also needs the same Hartree–Fock determinant in both bases. So under 100 eV it isn't given where a jump in the difference between their MP2 correlation energies suggests otherwise, as at about 0.2% of points. MP2 and CCSD(T) correlate the outer 33 of the 61 electrons, and are given only at distances where a gap still lies between those and the rest. In MP2 tests of four heavy pairs that freeze shallow shells, that raised the repulsion by up to 4% at 20 to 110 eV, and by up to 16% at a few eV.", "formulas": "ZBL, Kr–C and Molière aren't calculations of this pair. They're the general screened Coulomb formulas that simulators of sputtering and implantation use, with the last two on Firsov's screening length, as in SDTrimSP's manual (Mutzke et al., report IPP 2019-02).", "numerical_checks": "A sample of 89 pairs was searched again, about twice as widely. Atoms with open d shells are the hardest to search, and there is one such atom in 39 of those pairs, and two in 14. Of the sample's 1845 distances, the second search was over 0.05 eV lower at 5 (at worst by 0.08 eV, for Mg–La at 2.2 Å, or 4% of its energy of 2.11 eV), and the first at 4 (at worst by 0.12 eV, for Br–Zr at 2 Å, or 7.1% of its energy of -1.67 eV). At 24 test geometries of 12 pairs, a much finer grid, exact integrals on the same density, and dropping fewer nearly dependent functions each moved r²SCAN's repulsion by at most 0.004 eV, and at most 0.7%.", "lab_check": "This sort of pair hasn't been checked against measurements, which we have only for pairs of noble gases. Pairs of noble gases missed our check against 26 curves of 14 pairs, which were fitted to the scattering of fast beams between 1954 and 1974, and mostly come from one review (Leonas, Sov. Phys. Usp. 15, 266 (1973)). At the middles of those curves, from 0.4 to 78 eV, r²SCAN's closest approach is off by a mean 5.4% (the mark was 5%, the signed mean is +3.7% and the worst 13%), CCSD(T)'s by 5.4% and the ZBL formula's by 9.7%. In its changes between pairs, of a mean 0.61 Å, r²SCAN is off by 21% (the mark was a third), with the right sign in 219 of the 222 over 0.1 Å.", "doubts": ["Some of these results are doubtful; see the notes after them."], "free_atoms_in_r²SCAN": {"Cr": {"spin": 6, "highest_filled_level_eV": -3.82}, "Rb": {"spin": 1, "highest_filled_level_eV": -2.49}}, "energies_eV": [{"distance_Å": 0.25, "r²SCAN": 9283.3, "LDA": 9261.3, "PBE0": 9278.2, "ωB97M-V": 9282.8, "Hartree–Fock": 9293.6, "ZBL": 9400.1, "Kr–C": 9324.2, "Molière": 9306.3}, {"distance_Å": 0.3, "r²SCAN": 6120.6, "LDA": 6101.8, "PBE0": 6116.2, "ωB97M-V": 6120.3, "Hartree–Fock": 6129.6, "ZBL": 6104.8, "Kr–C": 6104.2, "Molière": 6300.9}, {"distance_Å": 0.35, "r²SCAN": 4171.1, "LDA": 4156.4, "PBE0": 4168.0, "ωB97M-V": 4171.2, "Hartree–Fock": 4178.8, "MP2": 4174.6, "CCSD(T)": 4174.7, "ZBL": 4137.6, "Kr–C": 4160.9, "Molière": 4465.1}, {"distance_Å": 0.4, "r²SCAN": 2850.7, "LDA": 2839.3, "PBE0": 2848.5, "ωB97M-V": 2851.1, "Hartree–Fock": 2855.6, "MP2": 2852.0, "CCSD(T)": 2852.4, "ZBL": 2899.5, "Kr–C": 2924.9, "Molière": 3267.7}, {"distance_Å": 0.45, "r²SCAN": 2020.8, "LDA": 2011.5, "PBE0": 2019.3, "ωB97M-V": 2021.3, "Hartree–Fock": 2025.3, "MP2": 2021.3, "CCSD(T)": 2021.8, "ZBL": 2087.1, "Kr–C": 2107.4, "Molière": 2447.8}, {"distance_Å": 0.5, "r²SCAN": 1483.3, "LDA": 1475.1, "PBE0": 1482.3, "ωB97M-V": 1483.9, "Hartree–Fock": 1488.6, "MP2": 1483.6, "CCSD(T)": 1484.4, "ZBL": 1535.7, "Kr–C": 1549.7, "Molière": 1865.4}, {"distance_Å": 0.6, "r²SCAN": 852.4, "LDA": 845.2, "PBE0": 852.0, "ωB97M-V": 853.0, "Hartree–Fock": 860.6, "MP2": 851.9, "CCSD(T)": 853.7, "ZBL": 875.6, "Kr–C": 880.5, "Molière": 1123.6}, {"distance_Å": 0.7, "r²SCAN": 511.8, "LDA": 506.0, "PBE0": 511.6, "ωB97M-V": 512.2, "Hartree–Fock": 519.4, "MP2": 510.9, "CCSD(T)": 512.8, "ZBL": 526.0, "Kr–C": 526.8, "Molière": 699.6}, {"distance_Å": 0.8, "r²SCAN": 312.2, "LDA": 307.4, "PBE0": 312.1, "ωB97M-V": 312.4, "Hartree–Fock": 319.4, "MP2": 311.2, "CCSD(T)": 312.9, "ZBL": 328.5, "Kr–C": 327.6, "Molière": 445.6}, {"distance_Å": 0.9, "r²SCAN": 192.6, "LDA": 188.2, "PBE0": 192.8, "ωB97M-V": 193.1, "Hartree–Fock": 200.6, "MP2": 191.1, "CCSD(T)": 193.3, "ZBL": 211.3, "Kr–C": 209.9, "Molière": 288.5}, {"distance_Å": 1.0, "r²SCAN": 123.4, "LDA": 119.5, "PBE0": 123.6, "ωB97M-V": 124.1, "Hartree–Fock": 130.7, "MP2": 122.3, "CCSD(T)": 124.1, "ZBL": 139.4, "Kr–C": 137.5, "Molière": 189.2}, {"distance_Å": 1.1, "r²SCAN": 80.18, "LDA": 77.07, "PBE0": 80.41, "ωB97M-V": 80.63, "Hartree–Fock": 87.1, "MP2": 79.26, "CCSD(T)": 80.83, "ZBL": 93.83, "Kr–C": 91.69, "Molière": 125.3}, {"distance_Å": 1.2, "r²SCAN": 53.15, "LDA": 50.36, "PBE0": 53.4, "ωB97M-V": 53.43, "Hartree–Fock": 59.32, "MP2": 52.09, "CCSD(T)": 53.73, "ZBL": 64.34, "Kr–C": 61.96, "Molière": 83.73}, {"distance_Å": 1.3, "r²SCAN": 35.89, "LDA": 33.08, "PBE0": 35.89, "ωB97M-V": 35.84, "Hartree–Fock": 40.98, "MP2": 34.77, "CCSD(T)": 36.42, "ZBL": 44.86, "Kr–C": 42.31, "Molière": 56.33}, {"distance_Å": 1.4, "r²SCAN": 24.41, "LDA": 21.82, "PBE0": 24.45, "ωB97M-V": 24.34, "Hartree–Fock": 28.8, "MP2": 23.96, "CCSD(T)": 25.17, "ZBL": 31.75, "Kr–C": 29.14, "Molière": 38.12}, {"distance_Å": 1.5, "r²SCAN": 16.77, "LDA": 14.44, "PBE0": 16.83, "ωB97M-V": 16.71, "Hartree–Fock": 20.48, "MP2": 16.44, "CCSD(T)": 16.92, "ZBL": 22.79, "Kr–C": 20.21, "Molière": 25.93}, {"distance_Å": 1.6, "r²SCAN": 11.4, "LDA": 9.639, "PBE0": 11.5, "ωB97M-V": 11.41, "Hartree–Fock": 14.67, "MP2": 11.45, "CCSD(T)": 11.53, "ZBL": 16.57, "Kr–C": 14.1, "Molière": 17.72}, {"distance_Å": 1.8, "r²SCAN": 5.422, "LDA": 4.12, "PBE0": 5.547, "ωB97M-V": 5.341, "Hartree–Fock": 7.755, "MP2": 5.697, "CCSD(T)": 5.429, "ZBL": 9.062, "Kr–C": 6.949, "Molière": 8.364}, {"distance_Å": 2.0, "r²SCAN": 2.679, "LDA": 1.655, "PBE0": 2.774, "ωB97M-V": 2.494, "Hartree–Fock": 4.371, "MP2": 2.926, "CCSD(T)": 2.569, "ZBL": 5.155, "Kr–C": 3.475, "Molière": 3.998}, {"distance_Å": 2.2, "r²SCAN": 1.303, "LDA": 0.469, "PBE0": 1.36, "ωB97M-V": 1.036, "Hartree–Fock": 2.635, "MP2": 1.522, "CCSD(T)": 1.125, "ZBL": 3.027, "Kr–C": 1.756, "Molière": 1.931}, {"distance_Å": 2.4, "r²SCAN": 0.53, "LDA": -0.197, "PBE0": 0.555, "ωB97M-V": 0.204, "Hartree–Fock": 1.661, "MP2": 0.73, "CCSD(T)": 0.315, "ZBL": 1.822, "Kr–C": 0.895, "Molière": 0.94}, {"distance_Å": 2.6, "r²SCAN": 0.065, "LDA": -0.597, "PBE0": 0.062, "ωB97M-V": -0.307, "Hartree–Fock": 1.057, "MP2": 0.239, "CCSD(T)": -0.175, "ZBL": 1.119, "Kr–C": 0.46, "Molière": 0.461}, {"distance_Å": 2.8, "r²SCAN": -0.218, "LDA": -0.826, "PBE0": -0.244, "ωB97M-V": -0.617, "Hartree–Fock": 0.657, "MP2": -0.071, "CCSD(T)": -0.471, "ZBL": 0.698, "Kr–C": 0.238, "Molière": 0.227}], "closest_approach": {"about": "The turning point of a head-on collision with that energy in the centre-of-mass frame, by interpolating each method's energies.", "values": [{"energy_eV": 1, "distance_Å": {"r²SCAN": 2.266, "LDA": 2.095, "PBE0": 2.277, "ωB97M-V": 2.207, "Hartree–Fock": 2.624, "MP2": 2.32, "CCSD(T)": 2.225, "ZBL": 2.647, "Kr–C": 2.367, "Molière": 2.383}, "formulas'_errors_in_%_of_r²SCAN's_distance": {"ZBL": 16.8, "Kr–C": 4.5, "Molière": 5.1}, "of_the_methods_but_Hartree–Fock": {"spread_in_%_of_r²SCAN's_distance": 10.0, "against_ZBL": "all stop the atoms closer together"}}, {"energy_eV": 3, "distance_Å": {"r²SCAN": 1.968, "LDA": 1.873, "PBE0": 1.977, "ωB97M-V": 1.953, "Hartree–Fock": 2.147, "MP2": 1.992, "CCSD(T)": 1.959, "ZBL": 2.203, "Kr–C": 2.043, "Molière": 2.079}, "formulas'_errors_in_%_of_r²SCAN's_distance": {"ZBL": 12.0, "Kr–C": 3.8, "Molière": 5.6}, "of_the_methods_but_Hartree–Fock": {"spread_in_%_of_r²SCAN's_distance": 6.1, "against_ZBL": "all stop the atoms closer together"}}, {"energy_eV": 10, "distance_Å": {"r²SCAN": 1.635, "LDA": 1.591, "PBE0": 1.638, "ωB97M-V": 1.635, "Hartree–Fock": 1.718, "MP2": 1.638, "CCSD(T)": 1.637, "ZBL": 1.766, "Kr–C": 1.697, "Molière": 1.752}, "formulas'_errors_in_%_of_r²SCAN's_distance": {"ZBL": 8.1, "Kr–C": 3.8, "Molière": 7.2}, "of_the_methods_but_Hartree–Fock": {"spread_in_%_of_r²SCAN's_distance": 2.9, "against_ZBL": "all stop the atoms closer together"}}, {"energy_eV": 30, "distance_Å": {"r²SCAN": 1.346, "LDA": 1.323, "PBE0": 1.346, "ωB97M-V": 1.346, "Hartree–Fock": 1.388, "MP2": 1.339, "CCSD(T)": 1.353, "ZBL": 1.417, "Kr–C": 1.392, "Molière": 1.462}, "formulas'_errors_in_%_of_r²SCAN's_distance": {"ZBL": 5.2, "Kr–C": 3.4, "Molière": 8.6}, "of_the_methods_but_Hartree–Fock": {"spread_in_%_of_r²SCAN's_distance": 2.2, "against_ZBL": "all stop the atoms closer together"}}, {"energy_eV": 100, "distance_Å": {"r²SCAN": 1.048, "LDA": 1.04, "PBE0": 1.049, "ωB97M-V": 1.05, "Hartree–Fock": 1.065, "MP2": 1.046, "CCSD(T)": 1.05, "ZBL": 1.084, "Kr–C": 1.078, "Molière": 1.156}, "formulas'_errors_in_%_of_r²SCAN's_distance": {"ZBL": 3.4, "Kr–C": 2.9, "Molière": 10.3}, "of_the_methods_but_Hartree–Fock": {"spread_in_%_of_r²SCAN's_distance": 0.9, "against_ZBL": "all stop the atoms closer together"}}, {"energy_eV": 300, "distance_Å": {"r²SCAN": 0.808, "LDA": 0.805, "PBE0": 0.808, "ωB97M-V": 0.808, "Hartree–Fock": 0.813, "MP2": 0.807, "CCSD(T)": 0.809, "ZBL": 0.82, "Kr–C": 0.819, "Molière": 0.891}, "formulas'_errors_in_%_of_r²SCAN's_distance": {"ZBL": 1.5, "Kr–C": 1.4, "Molière": 10.2}, "of_the_methods_but_Hartree–Fock": {"spread_in_%_of_r²SCAN's_distance": 0.5, "against_ZBL": "all stop the atoms closer together"}}, {"energy_eV": 1000, "distance_Å": {"r²SCAN": 0.57, "LDA": 0.569, "PBE0": 0.57, "ωB97M-V": 0.57, "Hartree–Fock": 0.572, "MP2": 0.57, "CCSD(T)": 0.57, "ZBL": 0.575, "Kr–C": 0.577, "Molière": 0.624}, "formulas'_errors_in_%_of_r²SCAN's_distance": {"ZBL": 0.9, "Kr–C": 1.1, "Molière": 9.5}, "of_the_methods_but_Hartree–Fock": {"spread_in_%_of_r²SCAN's_distance": 0.3, "against_ZBL": "all stop the atoms closer together"}}, {"energy_eV": 3000, "distance_Å": {"r²SCAN": 0.393, "LDA": 0.3925, "PBE0": 0.3929, "ωB97M-V": 0.393, "Hartree–Fock": 0.3932, "MP2": 0.393, "CCSD(T)": 0.3931, "ZBL": 0.395, "Kr–C": 0.3963, "Molière": 0.4144}, "formulas'_errors_in_%_of_r²SCAN's_distance": {"ZBL": 0.5, "Kr–C": 0.8, "Molière": 5.4}, "of_the_methods_but_Hartree–Fock": {"spread_in_%_of_r²SCAN's_distance": 0.1, "against_ZBL": "all stop the atoms closer together"}}]}, "momentum_transfer_cross_section": {"about": "The classical scattering integral of 1 − cos θ over the impact area, at that energy in the centre-of-mass frame, by our own quadrature. A calculated curve counts only where it's positive, so the pair's attraction is left out. The nuclear stopping is the energy that the moving atom loses to one at rest, integrated over the impact area, and so is that area times half its loss in a head-on collision. It's for the elements' mean masses, and leaves out electronic stopping.", "values": [{"energy_eV": 100, "area_Å²": {"r²SCAN": 4.03, "LDA": 3.96, "PBE0": 4.03, "ωB97M-V": 4.04, "MP2": 3.99, "CCSD(T)": 4.05, "ZBL": 4.34, "Kr–C": 4.29, "Molière": 4.86}, "formulas'_errors_in_%_of_r²SCAN's_area": {"ZBL": 7.8, "Kr–C": 6.4, "Molière": 20.5}, "nuclear_stopping": {"Cr on Rb": {"energy_in_the_laboratory_eV": 161, "eV_Å²": {"r²SCAN": 305.0, "ZBL": 329.0}}, "Rb on Cr": {"energy_in_the_laboratory_eV": 264, "eV_Å²": {"r²SCAN": 501.0, "ZBL": 540.0}}}}, {"energy_eV": 300, "area_Å²": {"r²SCAN": 2.45, "LDA": 2.43, "PBE0": 2.45, "ωB97M-V": 2.45, "MP2": 2.44, "CCSD(T)": 2.46, "ZBL": 2.56, "Kr–C": 2.56, "Molière": 3.0}, "formulas'_errors_in_%_of_r²SCAN's_area": {"ZBL": 4.6, "Kr–C": 4.4, "Molière": 22.3}, "nuclear_stopping": {"Cr on Rb": {"energy_in_the_laboratory_eV": 483, "eV_Å²": {"r²SCAN": 556.0, "ZBL": 581.0}}, "Rb on Cr": {"energy_in_the_laboratory_eV": 793, "eV_Å²": {"r²SCAN": 914.0, "ZBL": 956.0}}}}, {"energy_eV": 1000, "area_Å²": {"r²SCAN": 1.3, "LDA": 1.29, "PBE0": 1.3, "ωB97M-V": 1.3, "MP2": 1.29, "CCSD(T)": 1.3, "ZBL": 1.32, "Kr–C": 1.32, "Molière": 1.56}, "formulas'_errors_in_%_of_r²SCAN's_area": {"ZBL": 1.6, "Kr–C": 1.9, "Molière": 20.7}, "nuclear_stopping": {"Cr on Rb": {"energy_in_the_laboratory_eV": 1608, "eV_Å²": {"r²SCAN": 980.0, "ZBL": 996.0}}, "Rb on Cr": {"energy_in_the_laboratory_eV": 2644, "eV_Å²": {"r²SCAN": 1610.0, "ZBL": 1640.0}}}}, {"energy_eV": 3000, "area_Å²": {"r²SCAN": 0.639, "LDA": 0.637, "PBE0": 0.638, "ωB97M-V": 0.639, "MP2": 0.639, "CCSD(T)": 0.639, "ZBL": 0.65, "Kr–C": 0.655, "Molière": 0.745}, "formulas'_errors_in_%_of_r²SCAN's_area": {"ZBL": 1.8, "Kr–C": 2.5, "Molière": 16.6}, "nuclear_stopping": {"Cr on Rb": {"energy_in_the_laboratory_eV": 4825, "eV_Å²": {"r²SCAN": 1450.0, "ZBL": 1480.0}}, "Rb on Cr": {"energy_in_the_laboratory_eV": 7931, "eV_Å²": {"r²SCAN": 2380.0, "ZBL": 2430.0}}}}]}, "electronic_states": {"about": "In r²SCAN. The screening is the energy as a share of the bare nuclei's repulsion. The spin is the excess of electrons with one spin over those with the other, or 2S. Where S² is well over S(S + 1), the determinant mixes several spin states, and its spin needn't be the true ground state's. Other methods' spins are given where their lowest configuration's differs. A dipole is positive if the second atom's end is. The next configuration's energy is over the lowest's, and is given only where one that was run lies within 1 eV. It has to differ in its numbers of σ, π, δ or φ electrons, or of doubly filled orbitals.", "values": [{"distance_Å": 0.25, "screening": 0.181, "electrons": "25 σ, 24 π, 12 δ", "spin": 1, "S²": 0.76, "highest_filled_level_eV": -4.33, "dipole_D": 0.56, "starts_tried": 15}, {"distance_Å": 0.3, "screening": 0.144, "electrons": "26 σ, 24 π, 11 δ", "spin": 1, "S²": 0.75, "highest_filled_level_eV": -4.84, "dipole_D": 1.46, "next_configuration_eV": 0.36, "starts_tried": 18}, {"distance_Å": 0.35, "screening": 0.114, "electrons": "27 σ, 25 π, 9 δ", "spin": 3, "S²": 3.76, "highest_filled_level_eV": -3.49, "dipole_D": 2.25, "spin_in_other_methods": {"LDA": 1, "ωB97M-V": 1, "CCSD(T)": 1}, "next_configuration_eV": 0.3, "starts_tried": 25}, {"distance_Å": 0.4, "screening": 0.0892, "electrons": "27 σ, 25 π, 9 δ", "spin": 3, "S²": 3.76, "highest_filled_level_eV": -3.55, "dipole_D": 2.18, "next_configuration_eV": 0.13, "starts_tried": 23}, {"distance_Å": 0.45, "screening": 0.0711, "electrons": "27 σ, 26 π, 8 δ", "spin": 3, "S²": 3.76, "highest_filled_level_eV": -4.28, "dipole_D": 2.07, "next_configuration_eV": 0.65, "starts_tried": 17}, {"distance_Å": 0.5, "screening": 0.058, "electrons": "27 σ, 26 π, 8 δ", "spin": 3, "S²": 3.76, "highest_filled_level_eV": -3.73, "dipole_D": 0.49, "spin_in_other_methods": {"LDA": 1}, "next_configuration_eV": 0.33, "starts_tried": 19}, {"distance_Å": 0.6, "screening": 0.04, "electrons": "26 σ, 27 π, 8 δ", "spin": 1, "S²": 0.76, "highest_filled_level_eV": -4.68, "dipole_D": 2.64, "next_configuration_eV": 0.76, "starts_tried": 9}, {"distance_Å": 0.7, "screening": 0.028, "electrons": "25 σ, 28 π, 8 δ", "spin": 1, "S²": 0.76, "highest_filled_level_eV": -4.58, "dipole_D": 2.1, "starts_tried": 7}, {"distance_Å": 0.8, "screening": 0.0195, "electrons": "25 σ, 28 π, 8 δ", "spin": 1, "S²": 0.76, "highest_filled_level_eV": -5.15, "dipole_D": 0.97, "starts_tried": 8}, {"distance_Å": 0.9, "screening": 0.0136, "electrons": "26 σ, 27 π, 8 δ", "spin": 1, "S²": 0.76, "highest_filled_level_eV": -4.76, "dipole_D": 0.43, "next_configuration_eV": 0.7, "starts_tried": 17}, {"distance_Å": 1.0, "screening": 0.00965, "electrons": "27 σ, 26 π, 8 δ", "spin": 3, "S²": 3.76, "highest_filled_level_eV": -4.32, "dipole_D": 0.28, "next_configuration_eV": 0.31, "starts_tried": 22}, {"distance_Å": 1.1, "screening": 0.0069, "electrons": "28 σ, 26 π, 7 δ", "spin": 3, "S²": 3.76, "highest_filled_level_eV": -4.1, "dipole_D": -0.32, "next_configuration_eV": 0.8, "starts_tried": 25}, {"distance_Å": 1.2, "screening": 0.00499, "electrons": "28 σ, 26 π, 7 δ", "spin": 3, "S²": 3.76, "highest_filled_level_eV": -3.09, "dipole_D": -0.34, "spin_in_other_methods": {"Hartree–Fock": 5}, "next_configuration_eV": 0.31, "starts_tried": 22}, {"distance_Å": 1.3, "screening": 0.00365, "electrons": "28 σ, 27 π, 6 δ", "spin": 3, "S²": 3.77, "highest_filled_level_eV": -2.89, "dipole_D": -0.19, "spin_in_other_methods": {"Hartree–Fock": "5, though it failed on another state, which may be lower"}, "next_configuration_eV": 0.0, "starts_tried": 22}, {"distance_Å": 1.4, "screening": 0.00267, "electrons": "28 σ, 27 π, 6 δ", "spin": 3, "S²": 3.79, "highest_filled_level_eV": -2.58, "dipole_D": 0.27, "spin_in_other_methods": {"Hartree–Fock": 5}, "next_configuration_eV": 0.18, "starts_tried": 21}, {"distance_Å": 1.5, "screening": 0.00197, "electrons": "29 σ, 26 π, 6 δ", "spin": 5, "S²": 8.77, "highest_filled_level_eV": -2.7, "dipole_D": 5.0, "spin_in_other_methods": {"LDA": 3, "ωB97M-V": 3}, "next_configuration_eV": 0.05, "starts_tried": 19}, {"distance_Å": 1.6, "screening": 0.00143, "electrons": "29 σ, 26 π, 6 δ", "spin": 5, "S²": 8.79, "highest_filled_level_eV": -2.79, "dipole_D": 5.26, "spin_in_other_methods": {"LDA": 3}, "next_configuration_eV": 0.4, "starts_tried": 17}, {"distance_Å": 1.8, "screening": 0.000763, "electrons": "29 σ, 26 π, 6 δ", "spin": 5, "S²": 8.83, "highest_filled_level_eV": -3.1, "dipole_D": 5.54, "next_configuration_eV": 0.98, "starts_tried": 16}, {"distance_Å": 2.0, "screening": 0.000419, "electrons": "29 σ, 26 π, 6 δ", "spin": 5, "S²": 8.89, "highest_filled_level_eV": -3.17, "dipole_D": 5.45, "starts_tried": 16}, {"distance_Å": 2.2, "screening": 0.000224, "electrons": "29 σ, 26 π, 6 δ", "spin": 5, "S²": 8.92, "highest_filled_level_eV": -3.01, "dipole_D": 5.17, "next_configuration_eV": 0.83, "starts_tried": 17}, {"distance_Å": 2.4, "screening": 9.95e-05, "electrons": "29 σ, 26 π, 6 δ", "spin": 5, "S²": 8.93, "highest_filled_level_eV": -2.93, "dipole_D": 5.04, "next_configuration_eV": 0.79, "starts_tried": 17}, {"distance_Å": 2.6, "screening": 1.32e-05, "electrons": "29 σ, 26 π, 6 δ", "spin": 5, "S²": 8.93, "highest_filled_level_eV": -2.87, "dipole_D": 5.05, "next_configuration_eV": 0.71, "starts_tried": 17}, {"distance_Å": 2.8, "screening": -4.78e-05, "electrons": "29 σ, 26 π, 6 δ", "spin": 5, "S²": 8.95, "highest_filled_level_eV": -2.84, "dipole_D": 5.03, "next_configuration_eV": 0.65, "starts_tried": 17}]}, "convergence_with_the_basis": [{"distance_Å": 0.4, "r²SCAN_eV": {"double_zeta": 2879.7, "triple_zeta": 2850.7, "quadruple_zeta": 2849.1}, "triple_over_quadruple_in_%": 0.1}, {"distance_Å": 0.8, "r²SCAN_eV": {"double_zeta": 315.6, "triple_zeta": 312.2, "quadruple_zeta": 311.5}, "triple_over_quadruple_in_%": 0.2}, {"distance_Å": 1.3, "r²SCAN_eV": {"double_zeta": 36.17, "triple_zeta": 35.89, "quadruple_zeta": 35.82}, "triple_over_quadruple_in_%": 0.2}, {"distance_Å": 2.0, "r²SCAN_eV": {"double_zeta": 2.578, "triple_zeta": 2.679, "quadruple_zeta": 2.668}, "triple_over_quadruple_in_%": 0.4}], "against_VASP": {"about": "How close VASP's PAW files can come. These are other runs than those above: r²SCAN without spin and with Fermi smearing of 0.3 eV, for the pair and its atoms, so that both codes treat spin and occupations alike. The values are free energies. VASP had its PBE-made files, a cubic box of 11 Å and the stated cutoff. Its error is against PySCF with all electrons, and includes those of its frozen cores, its overlapping spheres, its cutoff and its box, and that of PySCF's basis. The box's reached 3.5% in tests with Cs, at 3 eV. VASP's error is given as a percentage only where the all-electron repulsion is over 3 eV. A null is a run that didn't converge or finish, as VASP's may not where its spheres overlap far.", "values": [{"distance_Å": 0.9, "all_electrons_eV": 187.9, "VASP_eV": {"Cr and Rb_pv at 400 eV": 122.0, "Cr_pv and Rb_sv at 400 eV": 196.4, "Cr_sv_GW and Rb_sv_GW at 900 eV": 195.9}, "error_in_%": {"Cr and Rb_pv at 400 eV": -35.1, "Cr_pv and Rb_sv at 400 eV": 4.5, "Cr_sv_GW and Rb_sv_GW at 900 eV": 4.3}}, {"distance_Å": 1.0, "all_electrons_eV": 119.2, "VASP_eV": {"Cr and Rb_pv at 400 eV": 83.68, "Cr_pv and Rb_sv at 400 eV": 129.3, "Cr_sv_GW and Rb_sv_GW at 900 eV": 132.5}, "error_in_%": {"Cr and Rb_pv at 400 eV": -29.8, "Cr_pv and Rb_sv at 400 eV": 8.4, "Cr_sv_GW and Rb_sv_GW at 900 eV": 11.1}}, {"distance_Å": 1.1, "all_electrons_eV": 76.32, "VASP_eV": {"Cr and Rb_pv at 400 eV": 57.19, "Cr_pv and Rb_sv at 400 eV": 89.73, "Cr_sv_GW and Rb_sv_GW at 900 eV": 86.7}, "error_in_%": {"Cr and Rb_pv at 400 eV": -25.1, "Cr_pv and Rb_sv at 400 eV": 17.6, "Cr_sv_GW and Rb_sv_GW at 900 eV": 13.6}}, {"distance_Å": 1.2, "all_electrons_eV": 49.28, "VASP_eV": {"Cr and Rb_pv at 400 eV": 39.08, "Cr_pv and Rb_sv at 400 eV": 63.09, "Cr_sv_GW and Rb_sv_GW at 900 eV": 55.18}, "error_in_%": {"Cr and Rb_pv at 400 eV": -20.7, "Cr_pv and Rb_sv at 400 eV": 28.0, "Cr_sv_GW and Rb_sv_GW at 900 eV": 12.0}}, {"distance_Å": 1.3, "all_electrons_eV": 31.96, "VASP_eV": {"Cr and Rb_pv at 400 eV": 26.76, "Cr_pv and Rb_sv at 400 eV": 42.1, "Cr_sv_GW and Rb_sv_GW at 900 eV": 34.3}, "error_in_%": {"Cr and Rb_pv at 400 eV": -16.3, "Cr_pv and Rb_sv at 400 eV": 31.7, "Cr_sv_GW and Rb_sv_GW at 900 eV": 7.3}}, {"distance_Å": 1.4, "all_electrons_eV": 20.61, "VASP_eV": {"Cr and Rb_pv at 400 eV": 18.31, "Cr_pv and Rb_sv at 400 eV": 26.58, "Cr_sv_GW and Rb_sv_GW at 900 eV": 21.06}, "error_in_%": {"Cr and Rb_pv at 400 eV": -11.1, "Cr_pv and Rb_sv at 400 eV": 29.0, "Cr_sv_GW and Rb_sv_GW at 900 eV": 2.2}}, {"distance_Å": 1.5, "all_electrons_eV": 13.12, "VASP_eV": {"Cr and Rb_pv at 400 eV": 12.44, "Cr_pv and Rb_sv at 400 eV": 16.3, "Cr_sv_GW and Rb_sv_GW at 900 eV": 12.98}, "error_in_%": {"Cr and Rb_pv at 400 eV": -5.2, "Cr_pv and Rb_sv at 400 eV": 24.2, "Cr_sv_GW and Rb_sv_GW at 900 eV": -1.1}}, {"distance_Å": 1.6, "all_electrons_eV": 8.2, "VASP_eV": {"Cr and Rb_pv at 400 eV": 8.306, "Cr_pv and Rb_sv at 400 eV": 9.853, "Cr_sv_GW and Rb_sv_GW at 900 eV": 8.071}, "error_in_%": {"Cr and Rb_pv at 400 eV": 1.3, "Cr_pv and Rb_sv at 400 eV": 20.2, "Cr_sv_GW and Rb_sv_GW at 900 eV": -1.6}}, {"distance_Å": 1.8, "all_electrons_eV": 2.952, "VASP_eV": {"Cr and Rb_pv at 400 eV": 3.429, "Cr_pv and Rb_sv at 400 eV": 3.53, "Cr_sv_GW and Rb_sv_GW at 900 eV": 3.021}}, {"distance_Å": 2.0, "all_electrons_eV": 0.852, "VASP_eV": {"Cr and Rb_pv at 400 eV": 1.244, "Cr_pv and Rb_sv at 400 eV": 1.156, "Cr_sv_GW and Rb_sv_GW at 900 eV": 0.949}}, {"distance_Å": 2.2, "all_electrons_eV": 0.014, "VASP_eV": {"Cr and Rb_pv at 400 eV": 0.285, "Cr_pv and Rb_sv at 400 eV": 0.205, "Cr_sv_GW and Rb_sv_GW at 900 eV": 0.101}}]}, "notes_on_the_results": {"doubts": ["At 1, 2.2, 2.4, 2.6, 2.8 Å a coupled-cluster amplitude is over 0.25, so one determinant describes the pair poorly, and MP2 and CCSD(T) are less sure there."]}, "run_times": ["a free atom's levels in PySCF, in r²SCAN and then Hartree–Fock, to choose its frozen core, 2 runs (1 atoms): 5 to 7 s each on 16 vCPUs (AMD EPYC).", "all-electron runs of a free atom in PySCF: a search of its configurations in r²SCAN, and then LDA, PBE0, ωB97M-V, Hartree–Fock, MP2 and CCSD(T), 2 runs (1 atoms): 36 to 39 s each on 16 vCPUs (AMD EPYC).", "all-electron runs of the pair at each distance in PySCF: a search of its configurations in r²SCAN, and then LDA, PBE0, ωB97M-V, Hartree–Fock, MP2 and CCSD(T) (2 atoms): 4,589 s on 32 vCPUs (AMD EPYC).", "a search of the pair's configurations, in all-electron Hartree–Fock in PySCF (2 atoms): 1,533 s on 16 vCPUs (AMD EPYC).", "all-electron runs of a free atom in PySCF, from each high-spin filling of its s and d orbitals: r²SCAN, LDA, PBE0, ωB97M-V, Hartree–Fock, MP2 and CCSD(T) (1 atoms): 90 s on 16 vCPUs (AMD EPYC).", "all-electron r²SCAN single points without spin in PySCF, of the pair and its atoms (2 atoms): 198 s on 16 vCPUs (AMD EPYC)."]}